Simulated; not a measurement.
{"formula": "Na2Co(SeO4)2·2H2O", "space_group": "P-1", "property": "magnetic ordering temperature, exchange couplings and magnons", "method": {"name": "r²SCAN+U (U = 2.3 eV on Co) fit to collinear orders' energies, with a classical Monte Carlo", "program": "The DFT code and UppASD 6.0.2", "known_error": "On oxides and fluorides with a U it was mostly too low, and came within a quarter of the measured ordering temperature for 7 of 9 in our first test but only 1 of 11 in a second, where it gave 0.1 to 2 times the measured one, and it was far too high for a ferromagnetic iodide."}, "notes": ["The couplings are from the energies of collinear orders, with the relaxed crystal held. 14 runs were made, in cells of up to 38 atoms. The k-meshes have 24 points.", "They are fitted to E = −Σ J e·e over pairs of unit vectors, so a positive J favours parallel spins. There are 7 couplings, out to 8.4 Å, which take in those of longer bonds. They have as many terms as there are energies, so nothing tests the fit.", "The magnons are from linear spin-wave theory without anisotropy.", "The Curie–Weiss temperature is much rougher than an ordering temperature, and can have the wrong sign where couplings compete.", "A coupling's neighbours are the number of such pairs that an atom of its first site has, on average.", "With the same couplings, quantum spins S would have mean-field and Curie–Weiss temperatures (S + 1)/S times as large as these classical ones.", "With a U the couplings and magnons may still be too strong. Classical spins order too low, which can hide that in the temperature.", "The remaining notes are on the crystal's structure and ground state.", "In our tests on oxides, the gap in r²SCAN with a U missed measured ones by 0.5 eV on average, and was about as often too wide as too narrow.", "r²SCAN+U can choose the wrong magnetic order, or give one to a crystal that really has none."], "caution": "Some of these results are doubtful; see the notes after them.", "structure": {"cell": {"a": 5.526, "b": 5.939, "c": 7.172, "alpha": 108.56, "beta": 98.63, "gamma": 107.51}, "sites": [["Na", "2i", 0.3442, 0.7186, 0.2504], ["Co", "1a", 0, 0, 0], ["H", "2i", 0.0807, 0.1554, 0.7012], ["H", "2i", 0.14, 0.1218, 0.3905], ["Se", "2i", 0.3289, 0.6663, 0.7601], ["O", "2i", 0.0695, 0.9584, 0.2721], ["O", "2i", 0.0787, 0.6626, 0.8647], ["O", "2i", 0.2843, 0.3656, 0.6281], ["O", "2i", 0.3509, 0.8314, 0.6167], ["O", "2i", 0.4023, 0.228, 0.0489]], "relaxed_in": "r²SCAN+U (U = 2.3 eV on Co)", "starting_structure": "a measured one from the Crystallography Open Database"}, "values": {"neel_temperature_K": 1.5, "mean_field_temperature_K": 6.6, "curie_weiss_temperature_K": -6.7, "model_keeps_the_order": true, "magnon_bandwidth_meV": 1.2, "fastest_magnon_speed_km_per_s": 0.95, "slowest_magnon_speed_km_per_s": 0.06, "mean_spins_with_what_they_induce_μB": {"Co": 3.0}, "chief_couplings": [{"pair": "Co–Co", "distance_Å": 5.53, "neighbours": 2, "spins": "opposed", "J_meV": -0.83}, {"pair": "Co–Co", "distance_Å": 5.94, "neighbours": 2, "spins": "parallel", "J_meV": 0.0}, {"pair": "Co–Co", "distance_Å": 6.79, "neighbours": 2, "spins": "opposed", "J_meV": 0.0}, {"pair": "Co–Co", "distance_Å": 7.17, "neighbours": 2, "spins": "opposed", "J_meV": -0.01}, {"pair": "Co–Co", "distance_Å": 7.65, "neighbours": 2, "spins": "parallel", "J_meV": -0.01}, {"pair": "Co–Co", "distance_Å": 7.72, "neighbours": 2, "spins": "opposed", "J_meV": -0.03}, {"pair": "Co–Co", "distance_Å": 8.37, "neighbours": 2, "spins": "parallel", "J_meV": 0.0}]}, "ground_state": {"method": "r²SCAN+U", "program": "dft", "energy_above_hull_meV_per_atom": 0, "magnetic_order": "antiferromagnetic"}, "notes_on_the_results": {"notes": ["All of one atom's couplings add up to: Co +1.71 meV. In such a sum each counts as positive where it favours this order. In the model, parallel spins lie 1.7 meV per spin above this order, with the structure held.", "In the model this order is stable against every small turn, so no spiral, canting or other order lies lower.", "In one direction its order has next to no stiffness, since its layers or chains are hardly coupled or since couplings cancel, and a lone layer or chain of such spins never quite orders. So the Monte Carlo's figure is only an estimate: the temperature at which the order spreads across the finite sample that was simulated, or across one of its layers. Whether and where the real crystal orders would depend on its anisotropy and on quantum fluctuations, which are left out."]}, "run_times": {"this_property": ["r²SCAN+U single point, 14 runs (38 atoms, 24 k-points, spin-polarised): 10 to 19 s each on 16 vCPUs (AMD EPYC), summing to 3.5 min.", "UppASD, classical Heisenberg Monte Carlo temperature scan with the model's ground state and spin waves (2 spins and 14 couplings per cell, supercells of some thousands of spins): 20 s on 16 vCPUs (AMD EPYC).", "Together these used 61 vCPU-minutes."]}}